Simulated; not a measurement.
{"formula": "Se2O5", "space_group": "P2_1/c", "property": "quasiparticle band gap", "method": {"name": "G₀W₀ from r²SCAN, without phonons or spin–orbit coupling, but for the values that name the coupling", "program": "dft", "known_error": "In our tests on 25 oxides such as SnO₂, CaO and LaAlO₃, G₀W₀ from r²SCAN missed 12 measured band gaps by 0.4 eV on average, either way, and lay 0.3 above 13 edges of absorption."}, "notes": ["For the gap with spin–orbit coupling, each band edge is moved as the coupling moves it in r²SCAN.", "Excitons absorb light below this gap: by some tens of meV in a covalent semiconductor, by up to several tenths of an eV in an oxide, and by 1 to 4 eV where molecular ions or separate groups, such as NO₂⁻ or VO₄³⁻, hold them.", "The DFT code gives the quasiparticle levels, and our own scripts extrapolate them in plane waves and k-points and interpolate them onto a denser mesh of k-points.", "Coordinates of k are in the reciprocal axes of the conventional cell."], "caution": "The crystal's structure or ground state is in some doubt; see the notes after the results.", "structure": {"cell": {"a": 4.494, "b": 6.956, "c": 13.59, "beta": 92.37}, "sites": [["Se", "4e", 0.0015, 0.2033, 0.1291], ["Se", "4e", 0.1483, 0.2483, 0.8618], ["O", "4e", 0.2082, 0.6098, 0.8777], ["O", "4e", 0.2073, 0.154, 0.0384], ["O", "4e", 0.2062, 0.7567, 0.6408], ["O", "4e", 0.2332, 0.5167, 0.3446], ["O", "4e", 0.2476, 0.2103, 0.2294]], "relaxed_in": "r²SCAN+rVV10", "starting_structure": "a measured one from the Crystallography Open Database"}, "values": {"band_gap_eV": 5.75, "gap_type": "direct, or nearly so", "valence_top_at": "near k = (0.5, 0.41, 0)", "conduction_bottom_at": "near k = (0.5, 0.41, 0)", "least_direct_gap_eV": 5.75, "numerical_error_eV": 0.06, "quasiparticle_weight_at_valence_top": 0.76, "quasiparticle_weight_at_conduction_bottom": 0.8, "gap_between_the_same_states_in_r²SCAN_eV": 3.69, "gap_between_the_same_states_with_bare_exchange_eV": 12.5, "band_gap_with_spin_orbit_eV": 5.74, "least_direct_gap_with_spin_orbit_eV": 5.74}, "ground_state": {"method": "r²SCAN+rVV10", "program": "dft", "energy_above_hull_meV_per_atom": 81, "band_gap_eV": 3.65, "magnetic_order": "none"}, "notes_on_the_results": {"notes": ["G₀W₀ starts from r²SCAN without rVV10, whose gap on this structure is 3.66 eV.", "Other k-points, in another valley or along a flat band, lie so near an edge in energy that whether the gap is direct is too close to tell. Taken at face value, the conduction band is 0.01 eV higher at the zone-boundary point k = (0.5, 0, 0) than at a point near k = (0.5, 0.41, 0).", "On 18 k-points, with the screening and the empty bands cut off at 100 eV, G₀W₀'s gap is an unconverged 5.66 eV. Extrapolating the mesh, from 8 and 18 points, changes that by −0.02 eV. Extrapolating the basis, by runs with harder PAW files and cutoffs of up to 260 eV on a coarser mesh, and by a remainder that is fitted to higher cutoffs in small cells, changes it by +0.11 eV. An edge lies between the mesh's points, where the correction is interpolated. The numerical error is about ±0.06 eV, mostly from the basis.", "Spin–orbit coupling changes r²SCAN's gap by under 0.02 eV.", "The remaining notes are on the crystal's structure and ground state.", "Learned potentials relaxed some other structures of this formula and put them higher, and DFT didn't calculate them, so one may still be lower."]}, "run_times": {"this_property": ["G₀W₀@r²SCAN quasiparticle energies with their ground state, 2 runs (28 atoms): 20 s (8 k-points, 1,088 bands, 100 eV screening cutoff) and 32 s (2 k-points, 2,167 bands, 165 eV screening cutoff) on 16 vCPUs (AMD EPYC).", "G₀W₀@r²SCAN quasiparticle energies with their ground state, 2 runs (28 atoms): 31 s (18 k-points, 1,088 bands, 100 eV screening cutoff) and 67 s (2 k-points, 4,165 bands, 260 eV screening cutoff) on 60 vCPUs (AMD EPYC).", "G₀W₀@r²SCAN quasiparticle energies with their ground state, 2 runs (28 atoms, 2 k-points): 31 s (1,161 bands, 105 eV screening cutoff) and 99 s (1,088 bands, 100 eV screening cutoff) on 4 vCPUs.", "r²SCAN+rVV10 single point with band energies, 2 runs (28 atoms, 24 k-points): 15 s (bands at 7 k-points) and 24 s (bands at 5 k-points) on 4 vCPUs (Intel Xeon).", "r²SCAN single point, 2 runs (28 atoms): 18 s (24 k-points) and 27 s (96 k-points) on 4 vCPUs (Intel Xeon 6975P-C).", "r²SCAN single point with band energies, 2 runs (28 atoms, 24 k-points): 3 s (bands at 5 k-points) and 3 s (bands at 59 k-points) on one H100 GPU.", "r²SCAN single point with band energies, 3 runs (28 atoms, 24 k-points): from 24 s (bands at 23 k-points) to 43 s (bands at 15 k-points) on 4 vCPUs (Intel Xeon), summing to 96 s.", "r²SCAN+SOC single point with band energies (28 atoms, 24 k-points, with a search for the band edges over many further k-points): 22 s on 16 vCPUs (Intel Xeon).", "Together these used 2.3 vCPU-hours and 5 s of an H100."]}}